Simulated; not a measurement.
{"property": "core-level binding energies and their shifts (XPS)", "surface": "bare MgO(100)", "species": "HF (hydrogen fluoride), after a reaction on the surface. It is split into F (bonded to the surface's Mg) and H (bonded to the surface's O). Within the adsorbate 1 F–H bond opened.", "structure_from": "r²SCAN+rVV10 in our DFT code relaxed it, after a search with a learned potential. That search was for the whole adsorbate and met this product on the way, so other products may lie lower, and the barrier to it wasn't calculated. In that functional it lies at -1.14 eV from the clean slab and the free adsorbate.", "series": ["Core levels of the products of the adsorption of the hydrides of C, N, O and F on bare MgO(100), changing the element", "Core levels of the products of the adsorption of the hydrogen halides on bare MgO(100), changing the halogen", "Core levels of the products of the adsorption of fluorinating gases on bare MgO(100), changing the gas", "Core levels of the products of the adsorption of HF on bare oxides, changing the oxide"], "slab": "The slab was cut from the bulk crystal, with 3 planes, of which the lowest is held. Its back is bare and relaxed. Here its cell has 48 Mg, 48 O, F and H in all, on 1.41 nm², which makes 0.71 of the added species per nm².", "definition": "A binding energy is the energy that takes one electron out of that atom's core shell, with the other electrons relaxed and the nuclei held, as in the main line of an X-ray photoelectron spectrum (XPS). It counts from the clean face's vacuum level, with the substrate's own lines held where they are on the clean face, as spectra are aligned in practice. A measured spectrum counts from the sample's Fermi level, and so lies several eV lower, so it's the distances between the lines here, the substrate's included, that compare with one. A shift is this line less the other, so that a positive one is a higher binding energy. Its initial-state part is the change in the depth of the shell's Kohn–Sham level without a hole, and its final-state part is the rest, which is negative where the hole is better screened. Satellites, multiplets and vibrations are left out.", "method": "Plane-wave PAW DFT in VASP 6.6.1, in r²SCAN, HSE06 and PBEsol, all on that one structure, with a cutoff of 450 eV, real-space projectors, Gaussian smearing of 0.05 eV, the Γ point, and the Coulomb kernel cut off across the vacuum. The PAW files are Mg_GW, O, F and H. Each energy is the difference of two self-consistent total energies, with and without the hole (ΔSCF). The hole is spherical and has no spin, and the rest of the core is frozen. The runs have no spin. The electron leaves the slab. Our own classical correction turns the thin slab, with a hole in every cell, into a thick solid with one hole. It treats the hole as a charge in a layered dielectric (after Komsa and Pasquarello, Phys. Rev. Lett. 110, 095505, 2013), whose permittivity is the slab's own answer to a field in r²SCAN. With a hole the bands' fillings are held, with few or no empty bands, so VASP's warnings of too few bands and of their order are expected. The energy is minimised until a step gains under 3 meV, or for at most 16 steps (twice, if those still gain over 30), in PBEsol from the ground state's orbitals, and then in each other functional from the last one's. That aims at the state which grows out of the ground state, though where the hole pulls an empty level down, electrons can drift into it. Charges are Bader's, from critic2, and count the hole's own. They're only a rough guide to a shift, since a hole makes its atom's basin swell, and the border between two atoms of one element moves easily. So a species' gain of Bader electrons overstates what the hole draws from the slab, most of all where its atom is bonded to the surface. A bond here is a distance within about 0.4 Å of the sum of two covalent radii.", "scale": "The calculation gives only differences, so each functional is made to match one measured line of each element, which no shift depends on: F 1s at 694.31 eV in HF gas (as given by Beach, 1985); Mg 2p3/2 at 49.5 eV from the Fermi level in magnesium (as given by the X-Ray Data Booklet), with HSE06 made to match r²SCAN on MgCp2 gas instead; O 1s at 539.9 eV in H2O gas (as given by Ozaki et al., 2016). ", "known_errors": "Our lab check was on OH, water and small molecules on oxides, half of them on TiO₂. r²SCAN missed 14 measured shifts between two lines of one element in one sample by 0.30 eV on average, or 11% of their mean size (HSE06 by 0.31 eV and PBEsol by 0.29 eV), and by 1.1 at most, and had the right sign in 14 of the 14 of 0.2 eV or more. It missed 4 distances between lines of unlike elements by 0.34 eV on average, or 0.16% (HSE06 by 0.26 eV and PBEsol by 0.53 eV), and by 0.5 at most. That met our own marks. It had no case like this one, with such a species on this sort of substrate, so these values' errors may be larger. The scale of Mg is set in a metallic crystal, and carries over to other materials less well. On such scales r²SCAN's binding energies of gases were off from measurements by -0.1 to +0.1 eV for Sn, -1.2 to -0.3 eV for Ti, -1.1 to -0.3 eV for Cr, +0.3 to +0.4 eV for Fe and +0.2 to +0.9 eV for Co (at most 0.3%), and no other element was tested. A distance between such a line and another element's has that error too, and shifts between like compounds should be surer. On the molecules by which we chose the PAW files, r²SCAN's shifts differed on average from those of all-electron PySCF, whose whole core relaxes, by 0.03 eV for F (3%; 8 molecules; 0.01 eV in the final-state part alone), 0.29 eV for Mg (12%; 4 molecules; 0.07 eV in the final-state part alone) and 0.03 eV for O (2%; 8 molecules; 0.05 eV in the final-state part alone). In tests on a few insulators and semiconductors, a line moved by 0.03 eV on average and 0.16 at most with the holes twice as far apart, at the same coverage (21 holes, in PBEsol); by 0.03 eV on average and 0.10 at most with a thicker slab (9 holes, in PBEsol); by 0.01 eV on average and 0.08 at most with a finer k-mesh (15 holes, in PBEsol); by 0.03 eV on average and 0.13 at most with a cutoff of 600 eV and exact projectors (9 holes, in r²SCAN). Between our thin slabs of one compound, the distance of the substrate's own lines from each other varies by up to about 0.4 eV (0.7 in SrTiO₃). No shift of a surface species from a free molecule was checked against measurements, and such a one also has the error of the face's vacuum level. The lines are for this coverage, and include the field of the species in the other cells. In three PBEsol tests outside metals, a quarter of the coverage moved a line by 0.14 to 0.37 eV, or 14 to 27% of the species' change to the vacuum level. A line also depends on its structure: bonds 0.02 Å shorter moved one molecule's Hf 4f by 0.22 eV.", "substrate": {"about": "Its own lines are of a hole on one atom near the clean slab's middle, which is only 2 Å under its outermost atoms, moved by their initial-state shifts to the mean of that element's atoms there.", "binding_energy_eV": {"Mg 2p3/2": {"r²SCAN": 53.14, "HSE06": 53.14, "PBEsol": 53.01}, "O 1s": {"r²SCAN": 533.87, "HSE06": 533.69, "PBEsol": 534.04}}, "electronic_permittivity_in_the_slab's_middle_in_r²SCAN": 3.1, "change_of_the_vacuum_level_from_the_clean_face's_in_r²SCAN_eV": 0.52}, "lines": [{"line": "F 1s", "atom": "F1", "which_is": "F, bonded to Mg of the surface", "atoms_like_it_with_itself": 1, "bond_lengths_ang": {"surface Mg": [1.94]}, "hydrogen_bonds": ["accepted from O, 1.39 Å from the H"], "height_over_the_clean_face's_outermost_heavy_atom_ang": 1.9, "binding_energy_eV": {"r²SCAN": 687.92, "HSE06": 687.76, "PBEsol": 688.03}, "shifts": [{"from": "free HF's F bonded to H", "eV": {"r²SCAN": -6.39, "HSE06": -6.55, "PBEsol": -6.28}, "initial-state_part_in_r²SCAN_eV": -3.51, "final-state_part_in_r²SCAN_eV": -2.88}], "in_r²SCAN": {"bader_charge_without_and_with_the_hole_e": [-0.84, -0.01], "species'_gain_of_bader_electrons_with_the_hole": 0.16, "correction_for_the_hole's_images_already_included_eV": 2.1}}, {"line": "Mg 2p3/2", "atom": "Mg2", "which_is": "surface Mg bonded to 5 O, and to F of the species", "atoms_like_it_with_itself": 1, "bond_lengths_ang": {"O": [2.01, 2.13, 2.13, 2.27, 2.38], "species F": [1.94]}, "height_over_the_clean_face's_outermost_heavy_atom_ang": 0.2, "binding_energy_eV": {"r²SCAN": 53.75, "HSE06": 53.81, "PBEsol": 53.62}, "shifts": [{"from": "the substrate's own line", "eV": {"r²SCAN": 0.61, "HSE06": 0.66, "PBEsol": 0.61}, "initial-state_part_in_r²SCAN_eV": 0.23, "final-state_part_in_r²SCAN_eV": 0.38}], "in_r²SCAN": {"bader_charge_without_and_with_the_hole_e": [1.68, 2.29], "correction_for_the_hole's_images_already_included_eV": 1.89}}, {"line": "O 1s", "atom": "O3", "which_is": "surface O bonded to H and 5 Mg", "atoms_like_it_with_itself": 1, "bond_lengths_ang": {"H": [1.04], "Mg": [2.06, 2.18, 2.18, 2.22, 2.38]}, "hydrogen_bonds": ["donated to F, 1.39 Å from the H"], "height_over_the_clean_face's_outermost_heavy_atom_ang": 0.1, "binding_energy_eV": {"r²SCAN": 535.7, "HSE06": 535.56, "PBEsol": 535.75}, "shifts": [{"from": "the substrate's own line", "eV": {"r²SCAN": 1.83, "HSE06": 1.86, "PBEsol": 1.71}, "initial-state_part_in_r²SCAN_eV": 1.34, "final-state_part_in_r²SCAN_eV": 0.49}], "in_r²SCAN": {"bader_charge_without_and_with_the_hole_e": [-1.58, -0.92], "correction_for_the_hole's_images_already_included_eV": 1.9}}], "agreement_of_the_functionals": {"shifts_whose_sign_they_agree_on": 3, "shifts_whose_sign_they_disagree_on": 0, "their_mean_span": "0.16 eV, or 5% of the shifts' mean size"}, "clean_face's_top_atoms'_binding_energies_in_r²SCAN_eV": ["O bonded to 5 Mg, 0.0 Å deep: 533.71", "Mg bonded to 5 O, 0.0 Å deep: 53.87"], "structure": {"about": "In Å, with z along the outward normal. The atoms with lines are numbered, and the rest of the species and the slab's nearest atoms follow.", "cell_ang": [[11.866, 0.0, 0.0], [0.0, 11.866, 0.0], [0.0, 0.0, 17.0]], "atoms": ["F1 0.00 0.00 0.00", "Mg2 -0.61 0.60 -1.74", "O3 1.08 -1.08 -1.84", "H 0.75 -0.75 -0.91", "O -2.02 2.02 -1.91", "Mg 2.53 -2.53 -1.95", "O 1.00 1.99 -1.94", "O -2.00 -1.00 -1.94", "Mg -0.56 -2.52 -1.95", "Mg 2.52 0.56 -1.95", "Mg 0.97 -0.97 -4.05", "O -0.49 0.49 -4.00", "O 0.98 -3.96 -1.91", "O 3.96 -0.98 -1.91", "Mg -0.50 3.48 -1.95", "Mg -3.48 0.50 -1.95", "O 2.46 -2.46 -4.01", "Mg -1.98 1.98 -4.02", "O -0.49 -2.46 -4.01", "O 2.46 0.49 -4.01", "Mg 0.97 1.98 -4.01", "Mg -1.98 -0.97 -4.01"]}, "run_times": ["the ground state of a slab in VASP, in PBEsol and then r²SCAN and then HSE06, with its answer to a field (98 atoms): 762 s on 16 vCPUs (Intel Xeon).", "a core hole of a slab in VASP, in PBEsol and then r²SCAN and then HSE06, 3 runs (98 atoms): 241 to 327 s each on 16 vCPUs (AMD EPYC, Intel Xeon)."]}